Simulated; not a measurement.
{"formula": "BaHfWN4", "space_group": "P2_1/m", "property": "electric field gradients and quadrupole couplings", "method": {"name": "r²SCAN", "program": "dft", "known_error": "In our tests on 74 crystals, 83 quadrupole couplings of various elements lay typically 10% from the measured ones, and within 25% four times in five, though small ones can be far off."}, "notes": ["The gradients are for atoms at rest. Vzz is the tensor's principal value of largest size. A coupling is the size of eQVzz/h, for the isotope's tabulated quadrupole moment Q (Stone, IAEA, INDC(NDS)-0833, 2021). A site's number counts its element's sites in the structure's order.", "Spin–orbit coupling is left out, which can move the gradients at and beside Hf and W. In our tests it moved some heavy elements' by next to nothing, and Bi's in Bi₂Se₃ by over half.", "We haven't compared a gradient at W with measurement, so the known error doesn't cover it.", "The remaining notes are on the crystal's structure and ground state.", "The gap in r²SCAN is typically 20 to 30% too narrow, by our tests."], "values": {"sites": {"Ba": {"Vzz_1e21_V_per_m2": -22.9, "asymmetry": 0.02, "isotope": "137Ba", "quadrupole_coupling_size_MHz": 131, "highest_NQR_line_MHz": 65.3}, "Hf": {"Vzz_1e21_V_per_m2": -21.8, "asymmetry": 0.09, "isotope": "177Hf", "quadrupole_coupling_size_MHz": 1777, "highest_NQR_line_MHz": 381}, "W": {"Vzz_1e21_V_per_m2": -33.6, "asymmetry": 0.26}, "N1": {"Vzz_1e21_V_per_m2": -2.41, "asymmetry": 0.08, "Vzz_axis": "towards a neighbouring W", "isotope": "14N", "quadrupole_coupling_size_MHz": 1.19, "highest_NQR_line_MHz": 0.918}, "N2": {"Vzz_1e21_V_per_m2": -2.9, "asymmetry": 0.35, "Vzz_axis": "towards a neighbouring W", "isotope": "14N", "quadrupole_coupling_size_MHz": 1.43, "highest_NQR_line_MHz": 1.2}, "N3": {"Vzz_1e21_V_per_m2": -1.75, "asymmetry": 0.57, "Vzz_axis": "at 34° to its shortest bond (to W)", "isotope": "14N", "quadrupole_coupling_size_MHz": 0.867, "highest_NQR_line_MHz": 0.775}}}, "structure": {"cell": {"a": 5.732, "b": 5.887, "c": 7.403, "beta": 108.99}, "sites": [["Ba", "2e", 0.2188, 0.25, 0.4399], ["Hf", "2e", 0.3211, 0.25, 0.9681], ["W", "2e", 0.7738, 0.25, 0.8477], ["N", "2e", 0.0061, 0.25, 0.0779], ["N", "2e", 0.975, 0.25, 0.6949], ["N", "4f", 0.4579, 0.5124, 0.1746]], "relaxed_in": "r²SCAN", "starting_structure": "a calculated one from the Alexandria database"}, "ground_state": {"method": "r²SCAN", "program": "dft", "energy_above_hull_meV_per_atom": 72, "magnetic_order": "none"}, "notes_on_the_results": {"notes": ["By Löwdin's projections, N1's p orbital along the axis of Vzz holds 1.36 electrons, and the two across it 1.37 each on average; N2's p orbital along the axis of Vzz holds 1.40 electrons, and the two across it 1.39 each on average; N3's p orbital along the axis of Vzz holds 1.42 electrons, and the two across it 1.40 each on average. These counts move charge from anions to cations, so they compare only between sites with like neighbours, and to about 0.03 electron. In our tests an imbalance of under 0.2 electron followed the gradient poorly."]}, "run_times": {"this_property": ["r²SCAN single point with electric field gradients (14 atoms, 160 k-points): 26 s on 4 vCPUs (AMD EPYC).", "r²SCAN single point (14 atoms, 160 k-points): 38 s on 4 vCPUs (AMD EPYC).", "Together these used 4.3 vCPU-minutes."]}}